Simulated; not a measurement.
{"formula": "FeSe", "space_group": "P2/c", "property": "one free layer's structure and bands, and the energy to peel it off the crystal", "method": {"name": "r²SCAN+rVV10, with HSE06 for the gap that is marked so", "program": "dft", "known_error": "Layers with moments or a Hubbard U are all but untested against measurement, and in our tests of r²SCAN+rVV10 on others its exfoliation energies lay within the wide scatter of measurements for three crystals and 35% under the one measurement for a fourth, the gaps of 11 monolayers were on average a fifth narrower than tunnelling spectra give on a substrate (which itself narrows them), and the ionisation energies of three dichalcogenides were within 0.15 eV of the usual values on a substrate, so that with the narrow gaps their affinities came out 0.4 to 0.6 eV too large, while wide-gap BN's ionisation energy was 1.5 eV too small. Those tests were all without HSE06."}, "notes": ["The gap is called direct or indirect in the zone of the layer's magnetic cell.", "X lies along the layer's a, and Y along its b.", "The layer's values leave out spin–orbit coupling.", "The free layer keeps the order of spins that it has within the crystal, and no other was tried.", "The shortest contact between the crystal's layers is Se–Se.", "The layer was relaxed with about 14 Å of vacuum between its images, keeping its symmetry, and wasn't tested for distortions or unstable vibrations. Its cell is converged to about 0.3% by its stress, with any steps made between relaxations in fixed cells.", "The space group and the ground state are the bulk crystal's, as are the sizes of the errors in the later notes, though their warnings about the method hold for the layer too.", "The remaining notes are on the crystal's structure and ground state.", "r²SCAN's large moments can open a gap in a chalcogenide or pnictide of Fe, Co or Ni that is really a metal, as FeSe is, though a real gap may also be over twice as wide.", "r²SCAN+rVV10 can choose the wrong magnetic order, or give one to a crystal that really has none."], "caution": "Some of these results are doubtful; see the notes after them.", "structure": {"free_layer": {"layer_group_in_its_standard_setting": "p2/b11", "cell": {"a": 6.525, "b": 7.84, "gamma": 90.0}, "columns": ["element", "x", "y", "height_Å", "moment_within_its_sphere_μB"], "atoms": [["Fe", 0.4073, 0.3649, -0.757, -3.19], ["Fe", 0.4073, 0.8649, -0.757, 3.19], ["Fe", 0.9073, 0.1351, -0.757, -3.19], ["Fe", 0.9073, 0.6351, -0.757, 3.19], ["Fe", 0.0927, 0.3649, 0.757, -3.19], ["Fe", 0.0927, 0.8649, 0.757, 3.19], ["Fe", 0.5927, 0.1351, 0.757, -3.19], ["Fe", 0.5927, 0.6351, 0.757, 3.19], ["Se", 0.0634, 0.3852, -1.74, -0.07], ["Se", 0.0634, 0.8852, -1.74, 0.07], ["Se", 0.5634, 0.1148, -1.74, -0.07], ["Se", 0.5634, 0.6148, -1.74, 0.07], ["Se", 0.4366, 0.3852, 1.74, -0.07], ["Se", 0.4366, 0.8852, 1.74, 0.07], ["Se", 0.9366, 0.1148, 1.74, -0.07], ["Se", 0.9366, 0.6148, 1.74, 0.07]], "relaxed_in": "r²SCAN+rVV10"}, "bulk_crystal": {"cell": {"a": 6.856, "b": 3.92, "c": 6.525, "beta": 106.43}, "sites": [["Fe", "4g", 0.1151, 0.2302, 0.1269], ["Se", "4g", 0.2644, 0.2699, 0.5151]], "relaxed_in": "r²SCAN+rVV10", "starting_structure": "a calculated one from the Alexandria database"}}, "values": {"exfoliation_energy_meV_per_Å2": 19.4, "exfoliation_energy_meV_per_atom": 62, "layer_band_gap_eV": 0.09, "layer_gap_is_direct": null, "layer_least_direct_gap_eV": 0.16, "layer_least_direct_gap_at": "Y", "layer_band_gap_hse06_eV": 1.04, "layer_ionisation_energy_eV": 5.05, "layer_electron_affinity_eV": 4.97, "layer_magnetic_order": "antiferromagnetic", "layer_thickness_between_outermost_nuclei_Å": 3.48, "layer_strain_when_freed_percent": 0.0, "layer_spacing_in_the_crystal_Å": 6.58, "shortest_contact_between_layers_Å": 3.75}, "ground_state": {"method": "r²SCAN+rVV10", "program": "dft", "energy_above_hull_meV_per_atom": 27, "magnetic_order": "antiferromagnetic"}, "notes_on_the_results": {"notes": ["The layer's gap comes out indirect, with its valence top at Y and its conduction bottom at Γ, but by under 0.1 eV, too little for the method to settle.", "In HSE06, by the DFT code, at the same positions and without spin–orbit coupling, the layer's gap is 1.04 eV. The crystal's gap in HSE06 is 1.01 eV.", "The cell given is the layer's magnetic one, with 2 times the area of its chemical cell.", "The remaining notes are on the crystal's structure and ground state.", "The crystal's relaxation began in space group R-3m with 4 atoms in the primitive cell, and didn't keep that symmetry.", "The crystal lies 27 meV per atom above another structure of this formula, a measured one (COD 4002152) in space group P4/nmm."]}, "run_times": {"this_property": ["r²SCAN+rVV10 single point, 10 runs (16 atoms, spin-polarised): from 30 s (20 k-points, cell with vacuum) to 2.8 min (630 k-points) on 16 vCPUs, summing to 17 min.", "r²SCAN+rVV10 relaxation in a fixed cell, 3 runs (16 atoms, 63 k-points, spin-polarised, cell with vacuum, 3 steps): 25 to 52 s each on 16 vCPUs, summing to 1.8 min.", "r²SCAN+rVV10 single point with band energies, 2 runs (16 atoms, 20 k-points, spin-polarised, cell with vacuum): 33 s (bands at 50 k-points) and 2.0 min (bands at 111 k-points) on 16 vCPUs.", "HSE06 single point with band energies (16 atoms, 8 k-points, bands at 3 k-points, spin-polarised, cell with vacuum): 56 s on 32 vCPUs (Intel Xeon).", "HSE06 single point with band energies (16 atoms, 30 k-points, bands at 5 k-points, spin-polarised): 2.5 min on 16 vCPUs (Intel Xeon).", "Together these used 6.9 vCPU-hours."]}}